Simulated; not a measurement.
{"formula": "CoSn2", "space_group": "Cmce", "property": "orbital make-up of the electronic states", "method": {"name": "r²SCAN, with Löwdin's projections of the states", "program": "our DFT code", "known_error": "In our tests on 61 crystals, our DFT code and VASP agreed within 0.05 eV on a centre and 1 point on a share nine times in ten, but another choice of orbitals often changes a share by 10 to 60% of itself, and typically moves a centre by 0.1 eV, or by 0.3 for an early metal's d and 0.7 for a metal's p."}, "notes": ["Our DFT code projects the states on free atoms' orbitals, made orthogonal by Löwdin's method, and our own script averages over energy, so counts and shares are approximate.", "A shell's centre is the mean energy of the middle 80% of its filled states, over all its element's atoms, and its marks are the means around their 10% and 90% points. Its count includes its share of the bonds, so a formally empty shell has one too.", "Energies are from the Fermi level, and states are counted down to −12 eV, or −17 for Sn 5s and Sn 5p. A shell may have gaps between its marks, so its centre is a mean and needn't be a level. Weight in a distant band can pull a mark far out, and the centre too.", "Densities of states are of both spins, and are converged to about 5%, except beside narrow peaks and in dips. Those at the Fermi level are averaged over about 0.1 eV, so beside a steep edge they take in its tail.", "The rest of the states lies in shells that aren't named, such as most elements' outer s, or in no orbital, as between the atoms. Most metals' empty p shells aren't projected on, so their neighbours' counts and shares take in part of that weight.", "These states are calculated without spin–orbit coupling, which would split Sn 5p.", "The remaining notes are on the crystal's structure and ground state.", "r²SCAN puts the magnetic metals Cr, Fe and Co too low in energy beside many of their compounds, so one that has been made can seem unstable, most of all where that element is among its competing phases. r²SCAN puts grey tin, the reference for Sn, about 0.1 eV per atom too far below white tin, the metal (against the real difference in Mehl et al., arXiv:2010.07168). So a metal's formation energy can be about 0.1 eV too high for each Sn atom, as our fit to measured intermetallics also finds, with a wide scatter. That changes its energy above the hull only where elemental Sn is a competing phase."], "caution": "The crystal's structure or ground state is in some doubt; see the notes after the results.", "structure": {"cell": {"a": 11.828, "b": 6.179, "c": 6.183}, "sites": [["Co", "8d", 0.1155, 0, 0], ["Sn", "8e", 0.25, 0.2452, 0.25], ["Sn", "8f", 0, 0.1664, 0.6671]], "relaxed_in": "r²SCAN", "starting_structure": "a calculated one from the Open Quantum Materials Database"}, "values": {"filled_shells": {"Co 3d": {"electrons_per_atom": 8.1, "centre_eV": -1.49, "lower_mark_eV": -3.2, "upper_mark_eV": -0.5}, "Sn 5s": {"electrons_per_atom": 1.4, "centre_eV": -7.53, "lower_mark_eV": -10.6, "upper_mark_eV": -2.9}, "Sn 5p": {"electrons_per_atom": 2.6, "centre_eV": -3.73, "lower_mark_eV": -8.6, "upper_mark_eV": -0.9}}, "states_at_the_fermi_level_per_eV_per_atom": 0.34, "mean_states_per_eV_per_atom_in_ranges_from_the_fermi_level": {"−1.5 to 0 eV": 1.31, "−0.3 to 0 eV": 0.53, "0 to 0.3 eV": 0.34, "0 to 1.5 eV": 0.38}, "shares_at_the_fermi_level_percent": {"Co 3d": 64, "Sn 5p": 24, "Sn 5s": 8, "the rest": 4}, "states_at_the_fermi_level_per_eV_per_atom_of_its_element": {"Co 3d": 0.66, "Sn 5s": 0.038, "Sn 5p": 0.12}}, "ground_state": {"method": "r²SCAN", "program": "our DFT code", "energy_above_hull_meV_per_atom": 70, "magnetic_order": "antiferromagnetic", "kind_of_order_is_decided_in_this_method": false}, "notes_on_the_results": {"notes": ["Within 1.5 eV of the Fermi level the density of states, per eV and atom and averaged over about 0.1 eV, is highest (2.01) at −1.15 eV. It stays above half of that from −1.98 to −0.43 eV, which reaches beyond those 1.5 eV. Within 1.5 eV of the Fermi level it is lowest (0.28) at +0.50 eV.", "The remaining notes are on the crystal's structure and ground state.", "Another structure of this formula, one built by analogy with a form of IrSn₂, in space group Fm-3m, lies 13 meV per atom below the crystal.", "The magnetic order is undecided, since the lowest states are too close to rank with confidence. DFT often gives a metal weak moments that the real one lacks, so this one's may not be real."]}, "run_times": {"this_property": ["Our DFT code, r²SCAN single point with density of states (12 atoms, 294 k-points, 1,584-point k-mesh for the density of states, spin-polarised): 3.1 min on 16 vCPUs (AMD EPYC)."]}}